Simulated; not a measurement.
{"material": "amorphous Ga₁₁Sb₁₁Se₅₆.₉Te₂₁.₁", "family": "chalcogenide glasses", "design": {"Ge": 0, "As": 0, "Sb": 11, "Si": 0, "Ga": 11, "chalcogens": {"Se": 73, "Te": 27}}, "nominal_atomic_percent": {"Ga": 11, "Sb": 11, "Se": 56.94, "Te": 21.06}, "method": "One small cell of this glass, which a learned potential quenched from the melt. r²SCAN-D3 in the DFT code relaxed the atoms without spin, in a cell whose volume the potential had set, and HSE06 was run on the result. A gap lies between a cell's highest filled and lowest empty levels at Γ. The gap without tail states leaves about four orbitals per hundred atoms out of each band. The formation energy is from the elements' crystals, with no correction. The quench is many orders of magnitude faster than any real melt's, and the glass has no hydrogen or pores, so a deposited film may be denser or lighter. This composition may crystallise or unmix when it is really melted. In tests r²SCAN-D3 lowered the potential's resting cells by 20 to 75 meV/atom, so the potential's structures are approximate. No glass with Sb and without Ge was compared with measurements. In such selenides this potential has given Sb four Se at 2.72 Å, where measured Ge–Ga–Sb–Se glasses have three at 2.58 Å, so this network may be its artefact.", "check_against_measurements": "None of these values has been checked against measurements.", "atoms_in_the_cell": {"Ga": 9, "Sb": 9, "Se": 46, "Te": 17}, "shows_crystalline_order": false, "formation_energy_ev_per_atom": -0.171, "relaxation": {"converged": true, "steps": 30, "energy_change_ev": -4.72, "largest_force_left_ev_per_angstrom": 0.035}, "structure_from_the_learned_potential": {"cubic_cell_side_angstrom": 13.563, "positions_angstrom": {"Ga": [[5.292, 4.492, 1.816], [10.106, 2.942, 7.417], [2.367, 1.268, 8.556], [1.99, 12.298, 2.159], [2.413, 0.899, 4.897], [12.986, 13.436, 7.225], [12.958, 3.377, 4.954], [9.37, 13.496, 7.242], [0.895, 2.235, 1.797]], "Sb": [[3.616, 10.663, 13.275], [8.706, 5.26, 2.717], [7.157, 10.78, 4.732], [6.278, 0.762, 1.183], [12.262, 12.588, 13.126], [12.494, 6.826, 7.872], [8.134, 1.592, 4.363], [0.759, 6.62, 4.366], [13.289, 2.132, 11.387]], "Se": [[3.077, 5.557, 1.872], [5.644, 3.591, 4.054], [9.853, 13.254, 4.901], [11.304, 10.197, 3.201], [2.254, 10.551, 10.932], [9.501, 10.173, 13.448], [3.418, 13.171, 0.391], [12.008, 11.321, 6.502], [3.773, 1.741, 6.675], [5.215, 2.871, 0.053], [0.601, 8.778, 8.441], [12.838, 5.748, 10.583], [12.202, 7.679, 5.326], [10.567, 8.443, 8.637], [1.403, 12.681, 8.253], [6.822, 6.258, 1.323], [9.925, 4.876, 8.798], [3.764, 0.961, 10.563], [12.992, 3.948, 2.615], [8.659, 11.524, 8.384], [7.564, 5.199, 8.596], [2.901, 2.322, 3.064], [11.787, 6.99, 0.584], [0.537, 13.242, 11.375], [10.482, 11.22, 11.59], [2.843, 12.192, 4.362], [5.359, 10.51, 6.61], [5.443, 9.473, 3.226], [13.463, 0.003, 2.018], [7.253, 5.12, 4.904], [0.914, 4.755, 6.197], [8.999, 7.418, 11.999], [8.607, 1.87, 1.698], [7.029, 13.117, 12.458], [0.858, 3.051, 9.021], [7.868, 1.863, 7.238], [7.351, 7.554, 8.442], [13.499, 1.0, 5.161], [8.477, 8.496, 5.36], [10.612, 3.678, 5.225], [11.231, 0.992, 8.518], [11.083, 1.296, 12.912], [2.366, 8.375, 5.512], [1.735, 10.039, 1.342], [6.106, 13.529, 4.096], [1.483, 2.902, 13.096]], "Te": [[4.36, 5.174, 7.39], [10.988, 4.556, 0.144], [8.729, 4.874, 12.109], [6.334, 10.384, 1.05], [6.177, 12.068, 8.414], [4.148, 5.065, 11.474], [5.646, 2.461, 9.815], [12.985, 7.762, 12.031], [2.771, 6.393, 9.337], [9.948, 11.814, 1.869], [7.928, 1.491, 11.141], [9.488, 8.104, 3.084], [4.548, 7.113, 5.4], [12.179, 10.365, 8.849], [6.795, 8.215, 10.844], [3.188, 6.925, 13.322], [3.879, 9.088, 9.621]]}}, "structure_relaxed_by_dft": {"cubic_cell_side_angstrom": 13.563, "positions_angstrom": {"Ga": [[5.067, 4.878, 1.605], [9.804, 2.721, 7.697], [2.415, 1.023, 8.594], [1.782, 12.249, 2.138], [2.246, 0.844, 4.88], [12.908, 13.409, 7.17], [12.708, 3.361, 5.298], [9.401, 13.129, 7.163], [0.724, 2.053, 1.608]], "Sb": [[3.714, 10.686, 13.395], [8.888, 4.598, 2.902], [7.288, 10.458, 4.533], [5.822, 1.048, 1.441], [11.422, 13.317, 13.231], [12.718, 6.858, 8.084], [7.849, 1.475, 4.511], [0.509, 6.483, 4.36], [13.481, 1.985, 11.386]], "Se": [[3.44, 6.634, 1.77], [5.198, 3.641, 3.677], [9.927, 13.467, 4.78], [11.373, 10.154, 3.344], [2.807, 10.862, 10.917], [9.562, 9.944, 0.364], [3.434, 13.175, 0.554], [11.767, 11.295, 6.674], [3.619, 1.649, 6.656], [4.746, 3.306, 13.42], [0.871, 8.785, 8.627], [13.09, 5.795, 11.197], [12.184, 7.68, 5.652], [10.832, 8.491, 8.963], [1.274, 12.521, 8.205], [7.279, 6.029, 1.272], [9.441, 4.277, 9.507], [3.997, 0.625, 10.427], [12.542, 3.479, 2.622], [8.283, 11.237, 8.09], [7.451, 5.179, 8.443], [2.686, 2.19, 2.927], [12.867, 7.418, 1.164], [13.395, 13.001, 11.535], [10.715, 10.923, 12.115], [2.329, 12.081, 4.399], [5.26, 10.05, 6.167], [5.994, 9.26, 2.572], [13.2, 13.455, 1.836], [7.003, 4.818, 4.688], [1.003, 4.594, 6.074], [9.273, 7.191, 11.884], [8.525, 2.25, 1.798], [7.051, 13.342, 12.922], [0.751, 2.792, 9.135], [7.741, 1.439, 7.349], [7.679, 7.499, 8.472], [13.318, 1.049, 5.14], [8.543, 8.214, 5.209], [10.462, 3.963, 5.753], [11.071, 0.777, 8.511], [11.119, 2.433, 12.133], [2.132, 8.331, 5.19], [1.604, 10.052, 1.117], [6.096, 13.24, 3.673], [1.534, 2.892, 13.079]], "Te": [[4.372, 5.578, 7.101], [11.75, 5.231, 0.855], [8.31, 4.986, 12.649], [6.742, 10.187, 0.3], [5.907, 12.052, 7.659], [4.43, 4.721, 11.264], [5.532, 2.534, 9.809], [0.451, 7.731, 12.259], [3.164, 6.996, 9.121], [9.659, 11.786, 2.359], [7.824, 1.655, 11.385], [9.846, 8.103, 3.068], [4.319, 7.187, 4.752], [12.426, 10.478, 9.002], [7.168, 8.308, 10.889], [3.293, 7.244, 12.767], [4.422, 9.78, 9.296]]}}, "run_times": ["a learned potential's quench at 0.5 K/ps in LAMMPS, 4 melts to a run, 4 runs (399 to 400 atoms): 5,926 to 6,782 s each on 4 vCPUs (AMD EPYC).", "a learned potential's quench of 6 small cells in LAMMPS (81 atoms): 257 s on 4 vCPUs (AMD EPYC).", "r²SCAN-D3 relaxation, 6 runs (81 to 82 atoms): 234 to 875 s each on 16 vCPUs (AMD EPYC, Intel Xeon).", "r²SCAN-D3 single point, 6 runs (81 to 82 atoms): 20 to 32 s each on 16 vCPUs (AMD EPYC, Intel Xeon).", "HSE06 single point, 6 runs (81 to 82 atoms): 55 to 73 s each on 16 vCPUs (AMD EPYC, Intel Xeon)."]}